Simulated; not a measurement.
{"formula": "CaFeCoGe2", "space_group": "I-4m2", "property": "magnetic ordering temperature, exchange couplings and magnons", "method": {"name": "r²SCAN linear response, with a classical Monte Carlo", "program": "The DFT code and UppASD 6.0.2"}, "notes": ["The spins are turned slightly, with all the electrons free to relax, and the energy is mapped on E = −Σ J e·e over pairs of unit vectors, so a positive J favours parallel spins.", "The Curie–Weiss temperature is much rougher than an ordering temperature, and can have the wrong sign where couplings compete.", "A coupling's neighbours are the number of such pairs that an atom of its first site has, on average.", "The remaining notes are on the crystal's structure and ground state.", "r²SCAN puts the magnetic metals Cr, Fe and Co too low in energy beside many of their compounds, so one that has been made can seem unstable, most of all where that element is among its competing phases.", "r²SCAN can give a metal moments that are too large, or that the real one lacks, and can choose the wrong order."], "caution": "Some of these results are doubtful; see the notes after them.", "structure": {"cell": {"a": 3.997, "c": 10.498}, "sites": [["Ca", "2a", 0, 0, 0], ["Fe", "2c", 0, 0.5, 0.25], ["Co", "2d", 0, 0.5, 0.75], ["Ge", "4e", 0, 0, 0.3735]], "relaxed_in": "r²SCAN", "starting_structure": "a calculated one from the Alexandria database"}, "values": {"neel_temperature_K": 467, "mean_field_temperature_K": 842, "curie_weiss_temperature_K": -1040, "model_keeps_the_order": true, "magnon_bandwidth_meV": 375, "fastest_magnon_speed_km_per_s": 44, "mean_spins_with_what_they_induce_μB": {"Fe": 2.42, "Co": 1.05}, "chief_couplings": [{"pair": "Fe–Co", "distance_Å": 2.83, "neighbours": 4, "spins": "opposed", "J_meV": -64.2}, {"pair": "Fe–Co", "distance_Å": 6.32, "neighbours": 8, "spins": "opposed", "J_meV": -1.6}, {"pair": "Fe–Co", "distance_Å": 6.6, "neighbours": 4, "spins": "parallel", "J_meV": 1.8}, {"pair": "Fe–Co", "distance_Å": 6.6, "neighbours": 4, "spins": "parallel", "J_meV": 1.2}, {"pair": "Fe–Fe", "distance_Å": 4.0, "neighbours": 4, "spins": "parallel", "J_meV": 1.3}, {"pair": "Fe–Fe", "distance_Å": 5.65, "neighbours": 4, "spins": "parallel", "J_meV": -19.0}, {"pair": "Co–Co", "distance_Å": 4.0, "neighbours": 4, "spins": "parallel", "J_meV": -11.2}, {"pair": "Co–Co", "distance_Å": 5.65, "neighbours": 4, "spins": "parallel", "J_meV": -12.2}]}, "ground_state": {"method": "r²SCAN", "program": "dft", "energy_above_hull_meV_per_atom": 100, "magnetic_order": "antiferromagnetic"}, "notes_on_the_results": {"notes": ["In this calculation it is a metal.", "All of one atom's couplings add up to: Fe +247, Co +184 meV. In such a sum each counts as positive where it favours this order. The model fades them out between 12 and 24 Å, and each sum is of the faded ones, though the chief couplings are given whole. In the model, parallel spins lie 280 meV per spin above this order, with the structure held.", "In the model this order is stable against every small turn, so no spiral, canting or other order lies lower.", "Pairs with the small moments of Co carry 83% of the couplings. Such moments change their size as they turn, which the model leaves out, so the temperatures are rough. Couplings that oppose this order cancel 34% of those that favour it. The Monte Carlo's figure is sensitive to errors in that share.", "The magnons are from linear spin-wave theory without anisotropy. The higher magnons would be broadened by the electrons' spin flips.", "The response is on a k-mesh of 845 points, with a smearing of 0.1 eV.", "A metal's distant couplings converge slowly. In our test on 142 metals of up to 16 atoms, by the force theorem, a k-mesh 1.5 times as fine, with the couplings faded out by 36 Å, changed the mean-field temperature by a median 1%. It changed those stiffnesses and magnon speeds that we would give as values by a median 3%, and one in ten by over 14%, and it reversed the order's stability against small turns in 9 of the metals.", "The remaining notes are on the crystal's structure and ground state.", "Against the structure on which the magnetic orders were first compared, the lowest one's relaxation strains the crystal by up to 2.7% and shifts atoms by up to 0.05 Å."]}, "run_times": {"this_property": ["r²SCAN single point (10 atoms, 100 k-points, spin-polarised, light settings): 16 s on 4 vCPUs (AMD EPYC).", "r²SCAN single point with exchange couplings (10 atoms, 845 k-points, spin-polarised): 5.0 min on 16 vCPUs (Intel Xeon).", "UppASD, classical Heisenberg Monte Carlo temperature scan with the model's ground state and spin waves (4 spins and 2,816 couplings per cell, supercells of some thousands of spins): 4.1 min on 4 vCPUs (AMD EPYC).", "Together these used 98 vCPU-minutes."]}}